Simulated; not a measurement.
{"formula": "In2Se3", "space_group": "P-3m1", "property": "phonon-limited carrier mobility", "of": {"carriers": "electrons"}, "method": {"name": "An attempt at the Boltzmann equation with all phonons and electron–phonon matrix elements in PBEsol at the structure given", "program": "ABINIT 10.8.3"}, "notes": ["The remaining notes are on the crystal's structure and ground state.", "A real form can lie above another if it is made at high pressure or temperature. DFT can also misrank two forms, as r²SCAN puts rutile above anatase, and hcp Co above bcc."], "caution": "Some of these results are doubtful; see the notes after them.", "values": {"drift_mobility_300K_cm2_per_V_s": null}, "structure": {"cell": {"a": 3.955, "c": 9.548}, "sites": [["In", "2d", "1/3", "2/3", 0.1947], ["Se", "1a", 0, 0, 0], ["Se", "2d", "1/3", "2/3", 0.6661]], "relaxed_in": "r²SCAN+rVV10", "starting_structure": "a calculated one from the Materials Project"}, "ground_state": {"method": "r²SCAN+rVV10", "program": "our DFT code", "energy_above_hull_meV_per_atom": 20, "magnetic_order": "none"}, "notes_on_the_results": {"notes": ["No value is given, since we calculate the scattering in PBEsol, in which this crystal's valence and conduction bands overlap or lie under 0.1 eV apart, or else meet once spin–orbit coupling is added.", "The remaining notes are on the crystal's structure and ground state.", "The crystal lies 20 meV per atom above another structure of this formula, one built by analogy with a form of In₂S₃, in space group I4_1/amd.", "In r²SCAN+rVV10, a gap as narrow as this crystal's is often half the real one, or less."], "on_the_method": {"known_error": "It leaves out defects, dopants, polarons and two-phonon scattering, and our tests, in which ten mobilities came out 0.7 to 3.2 times those measured, had no run that failed a check, as this one did."}}, "run_times": {"this_property": ["ABINIT, PBEsol search for band valleys with its ground state (5 atoms): 69 s on 32 vCPUs (AMD EPYC)."]}}